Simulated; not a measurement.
{"material": "Im-3m W(110) on I4/mcm Hf₂Ge(211)", "family": "joints between two conductors", "design": {"substrate": "Hf2Ge", "film": "W", "fit": 1}, "method": "One abrupt interface between two stoichiometric slabs in vacuum, at 0 K, with the film strained to the substrate. Indices are on the axes of each space group's standard setting. Each crystal was relaxed beforehand in r²SCAN+rVV10 in VASP. The learned potential PET-MAD ranked its faces and endings, and with D3 chose the arrangement, and but for magnetic metals and some other magnets set the film's thinning and inner displacements and each slab's far face, which DFT holds as they are. r²SCAN+rVV10 in our DFT code (PAW, 480 eV, dipole correction) relaxed up to 6 Å on each side of the interface, and the same atoms of each slab alone, for up to three pairs of endings. The values are those of the pair with the highest work of separation less the cost of its two cuts, which is the potential's less what the bare slabs gain in DFT.", "check_against_measurements": {"summary": "The works were compared with published values for 30 pairs. The 6 pairs of solid elements, whose values rest on estimated surface energies, were 0.27 J/m² off (root mean square), but the 24 of a metal on a carbide, nitride or boride, mostly measured as liquid drops and then raised by 28% (the median by which the solid metals' calculated surface energies exceed their liquids' measured surface tensions), were 1.3 J/m² too high on average, and their differences hardly beat predicting none (1.15 against 1.26 J/m²). The work functions of 41 faces, nearly all of elements, were 0.31 eV off, and 0.11 eV too low on average. Works between other compounds, and the distance, are unchecked. About a fifth of the library was added after this comparison: most of its magnets, ordered alloys and semimetals, every crystal of over 24 atoms, and those with Pr, Nd or a noble gas.", "properties": {"work of separation": {"bar": "missed, with an error in a change of 1.18 J/m², against a bar of 0.45 and 1.44 for predicting no change", "least_change_taken_as_resolved": "1.45 J/m²"}, "contact potential": {"bar": "missed, with an error in a change of 0.41 eV, against a bar of 0.30 and 0.82 for predicting no change", "least_change_taken_as_resolved": "0.45 eV"}}}, "warnings": ["Nothing tests how far the two crystals would react in time, or whether this interface could be grown. Other faces, endings or oxygen contents can give very different values."], "substrate": {"formula": "Hf2Ge", "space_group": "I4/mcm", "lattice_lengths_A": [6.576, 6.576, 5.258], "face": "(211)", "cells_in_the_ending": 1, "outer_planes_before_relaxing": "HfGe, Hf₂ at 0.6 Å, HfGe at 1.2 Å, HfGe at 2.7 Å", "on_the_relaxed_bare_face": "each element's outermost atom lies at a depth of 0.0 Å for Ge and 0.5 Å for Hf", "bare_work_function_eV": 4.28}, "film": {"formula": "W", "space_group": "Im-3m", "lattice_lengths_A": [3.159, 3.159, 3.159], "face": "(110)", "cells_in_the_ending": 1, "outer_planes_before_relaxing": "W, W at 2.2 Å", "note": "The lattice lengths are the unstrained crystal's, and the bare levels the strained film's.", "bare_work_function_eV": 4.86}, "fit": "6 cells of W(110) on 1 of Hf₂Ge(211), with [1-1-3] along [1-1-1], in 44.3 Å² and 66 atoms; the film is strained by +2.6% and +2.0% in the plane and −1.6% along its normal", "values": {"work_of_separation_J_per_m2": 4.9, "shortest_distance_across_A": 2.51, "contact_potential_eV": 0.58}, "standard_errors": {}, "definitions": {"work_of_separation_J_per_m2": "The energy to part the interface into two relaxed slabs, with the film still strained.", "shortest_distance_across_A": "The shortest distance between an atom of the substrate and one of the film.", "contact_potential_eV": "The film's work function less the substrate's, on the bare faces that join."}, "search": ["the learned potential PET-MAD, with D3's dispersion, relaxed 32 placings, and has a work of separation of 5.12 J/m² for this one", "Hf₂Ge ends, before relaxing and in one cell of its face, in HfGe, Hf₂ at 0.6 Å, HfGe at 1.2 Å, HfGe at 2.7 Å"], "other_endings": [], "bonding": "shortest distance across 2.51 Å (W–Ge, the film's atom first); contacts within 1.17 times their covalent radii and 0.7 Å of both atoms' shortest: W–Ge 11.3 per nm² at 2.51–3.02 Å, W–Hf 27.1 per nm² at 2.65–3.21 Å", "structure": {"cell_A": [[5.342, 0.0, 0.0], [-1.46, 8.292, 0.0], [0.0, 0.0, 38.4]], "symbols": "Ge Hf Hf Hf Hf Ge Ge Hf Hf Hf Hf Ge Ge Hf Hf Hf Hf Ge Ge Hf Hf Hf Hf Ge Ge Hf Hf Hf Hf Ge W W W W W W W W W W W W W W W W W W W W W W W W W W W W W W W W W W W W", "substrate_atoms": 30, "positions_from_the_learned_potential_A": [[4.65, 1.46, 7.02], [1.85, 5.15, 7.52], [-0.92, 7.27, 7.78], [1.88, 1.94, 7.89], [4.42, 3.98, 8.21], [1.79, 7.86, 8.24], [0.47, 5.92, 9.74], [4.66, 1.39, 9.94], [1.86, 3.54, 10.27], [3.14, 6.42, 10.4], [1.83, 0.25, 10.7], [4.53, 4.03, 11.01], [3.23, 2.13, 12.27], [0.6, 5.92, 12.52], [3.15, 8.03, 12.82], [0.56, 2.62, 13.0], [3.11, 4.74, 13.31], [1.94, 0.23, 13.56], [-0.81, 6.64, 14.86], [3.34, 2.11, 15.09], [0.57, 4.24, 15.38], [1.85, 7.12, 15.56], [0.52, 0.96, 15.86], [3.27, 4.73, 16.04], [1.9, 2.8, 17.42], [-0.73, 6.61, 17.79], [3.15, 0.34, 18.07], [4.59, 3.42, 18.11], [1.95, 5.39, 18.24], [0.39, 0.92, 18.61], [2.24, 5.19, 31.38], [0.79, 5.89, 29.27], [2.24, 5.2, 27.07], [0.78, 5.89, 24.87], [2.24, 5.2, 22.67], [0.69, 5.93, 20.51], [2.73, 2.43, 31.38], [1.27, 3.13, 29.27], [2.73, 2.44, 27.07], [1.27, 3.13, 24.87], [2.72, 2.46, 22.68], [1.3, 3.09, 20.38], [1.76, 7.96, 31.38], [1.76, 0.36, 29.27], [1.75, 7.96, 27.07], [1.76, 0.36, 24.89], [1.78, 7.96, 22.72], [1.79, 0.34, 20.61], [-0.67, 6.58, 31.38], [3.21, 7.27, 29.27], [-0.67, 6.58, 27.07], [3.22, 7.27, 24.88], [-0.67, 6.57, 22.68], [3.18, 7.31, 20.46], [-0.18, 3.81, 31.38], [3.7, 4.51, 29.27], [-0.19, 3.82, 27.07], [3.7, 4.51, 24.87], [-0.18, 3.82, 22.65], [3.64, 4.56, 20.49], [0.3, 1.05, 31.38], [4.19, 1.74, 29.27], [0.3, 1.05, 27.07], [4.18, 1.75, 24.88], [0.31, 1.06, 22.7], [4.21, 1.76, 20.57]], "relaxed_positions_A": [[4.65, 1.46, 7.02], [1.85, 5.15, 7.52], [-0.92, 7.27, 7.78], [1.88, 1.94, 7.89], [4.42, 3.98, 8.21], [1.79, 7.86, 8.24], [0.47, 5.92, 9.74], [4.66, 1.39, 9.94], [1.86, 3.54, 10.27], [3.14, 6.42, 10.4], [1.83, 0.25, 10.7], [4.53, 4.03, 11.01], [3.23, 2.13, 12.27], [0.6, 5.92, 12.52], [3.15, 8.03, 12.82], [0.56, 2.62, 13.0], [3.11, 4.74, 13.31], [1.94, 0.23, 13.56], [-0.82, 6.63, 14.86], [3.32, 2.1, 15.1], [0.56, 4.23, 15.41], [1.84, 7.13, 15.56], [0.51, 0.96, 15.86], [3.25, 4.73, 16.05], [1.9, 2.79, 17.46], [-0.73, 6.59, 17.8], [3.17, 0.34, 18.08], [4.59, 3.41, 18.13], [1.94, 5.4, 18.27], [0.4, 0.91, 18.63], [2.26, 5.21, 31.4], [0.8, 5.9, 29.3], [2.26, 5.21, 27.1], [0.8, 5.9, 24.91], [2.25, 5.21, 22.69], [0.71, 5.94, 20.56], [2.75, 2.44, 31.4], [1.29, 3.14, 29.3], [2.75, 2.45, 27.1], [1.28, 3.15, 24.9], [2.73, 2.47, 22.71], [1.33, 3.09, 20.41], [1.78, 7.97, 31.4], [1.78, 0.37, 29.3], [1.77, 7.98, 27.1], [1.78, 0.38, 24.92], [1.79, 7.97, 22.75], [1.79, 0.35, 20.64], [-0.65, 6.59, 31.4], [3.23, 7.28, 29.3], [-0.66, 6.59, 27.1], [3.23, 7.28, 24.91], [-0.66, 6.59, 22.72], [3.19, 7.31, 20.5], [-0.16, 3.82, 31.4], [3.72, 4.52, 29.3], [-0.17, 3.83, 27.1], [3.72, 4.52, 24.9], [-0.17, 3.83, 22.69], [3.68, 4.57, 20.53], [0.32, 1.06, 31.4], [4.2, 1.76, 29.3], [0.32, 1.07, 27.1], [4.19, 1.77, 24.91], [0.32, 1.07, 22.74], [4.23, 1.76, 20.59]], "largest_force_eV_per_A": 0.013}, "run_times": ["structure search with the learned potential PET-MAD and D3 (66 atoms): 84 s on 16 vCPUs (AMD EPYC).", "r²SCAN+rVV10 relaxation of a slab in our DFT code, 3 runs (30 to 66 atoms): 34 to 167 s each on 16 vCPUs (AMD EPYC).", "r²SCAN+rVV10 single point of a slab in our DFT code, 3 runs (30 to 66 atoms): 34 to 146 s each on 16 vCPUs (AMD EPYC, Intel Xeon)."]}